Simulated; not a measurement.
{"formula": "Sr4PtTi3O12", "space_group": "P4/m", "property": "Seebeck coefficient against doping and temperature", "of": {"carriers": "holes"}, "method": {"name": "Boltzmann equation at a constant relaxation time, on r²SCAN's bands with spin–orbit coupling", "program": "The DFT code and BoltzTraP2 26.3.1", "known_error": "In our only tests with gaps over 1 eV in r²SCAN, on three oxides and TiCoSb, whose gaps reach 2.2 eV, it fell short of all 14 measured coefficients, typically by a third."}, "notes": ["BoltzTraP2 interpolated the bands from 520 k-points that symmetry leaves distinct, and misses further points near the edges by about 1 meV.", "Each mass is that of one parabolic band with as many holes and the same conductivity or Seebeck coefficient.", "While one sign of carrier conducts, the coefficient depends on how the relaxation time changes with energy, and not on its length. The second set of values has scattering in proportion to the density of states, which in doped crystals missed measurements by more, nearly always falling short, and sometimes had the wrong sign.", "The highest power factor is sought among the dopings of 10¹⁷ to 10²¹ per cm³ that give the coefficient the carriers' own sign, and leave the Fermi level within 0.5 eV of the gap.", "Doping only moves the Fermi level in the static crystal's bands, which is crude at 10²¹ per cm³. Phonon drag and polarons are left out, and whether the crystal can be so doped or so heated isn't calculated.", "The remaining notes are on the crystal's structure and ground state.", "In our tests on compounds of Rh, Ir, Pd, Pt or Au with oxygen or a halogen, the gap in r²SCAN was typically 30 to 50% narrower than HSE06's, which may itself be too wide."], "caution": "Some of these results are doubtful; see the notes after them.", "structure": {"cell": {"a": 5.524, "c": 7.861}, "sites": [["Sr", "4i", 0, 0.5, 0.2533], ["Pt", "1a", 0, 0, 0], ["Ti", "1b", 0, 0, 0.5], ["Ti", "1c", 0.5, 0.5, 0], ["Ti", "1d", 0.5, 0.5, 0.5], ["O", "2g", 0, 0, 0.2536], ["O", "2h", 0.5, 0.5, 0.2508], ["O", "4j", 0.2194, 0.2879, 0], ["O", "4k", 0.2347, 0.7345, 0.5]], "relaxed_in": "r²SCAN", "starting_structure": "a guess, made by putting other elements into another crystal's structure, and relaxing or resizing it with learned potentials"}, "values": {"net_doping_per_cm3": [1e+18, 1e+19, 1e+20, 1e+21], "seebeck_coefficient_microvolt_per_K": {"300 K": [660, 462, 267, 85], "600 K": [720, 522, 324, 124], "900 K": [729, 547, 349, 146]}, "seebeck_coefficient_with_scattering_by_density_of_states_microvolt_per_K": {"300 K": [619, 421, 232, 79], "600 K": [698, 499, 302, 105], "900 K": [619, 529, 332, 132]}, "seebeck_coefficient_by_axis_microvolt_per_K": {"a": {"300 K": [674, 476, 279, 88], "600 K": [726, 527, 328, 124], "900 K": [728, 547, 348, 142]}, "c": {"300 K": [578, 380, 181, -11], "600 K": [657, 459, 263, 124], "900 K": [748, 555, 361, 213]}}, "conductivity_over_relaxation_time_1e18_per_ohm_m_s": {"300 K": [0.0081, 0.081, 0.81, 7.9], "600 K": [0.0075, 0.075, 0.75, 6.9], "900 K": [0.0065, 0.064, 0.64, 5.7]}, "conductivity_over_relaxation_time_by_axis_1e18_per_ohm_m_s": {"a": {"300 K": [0.01, 0.11, 1.1, 11], "600 K": [0.01, 0.1, 1.0, 9.9], "900 K": [0.0091, 0.09, 0.9, 8.1]}, "c": {"300 K": [0.0035, 0.034, 0.3, 0.86], "600 K": [0.0017, 0.017, 0.15, 0.86], "900 K": [0.0012, 0.012, 0.12, 0.98]}}, "undoped_seebeck_coefficient_microvolt_per_K": {"900 K": -699}, "undoped_seebeck_coefficient_with_scattering_by_density_of_states_microvolt_per_K": {"900 K": -824}, "undoped_seebeck_coefficient_by_axis_microvolt_per_K": {"a": {"900 K": -702}, "c": {"900 K": -581}}, "undoped_conductivity_over_relaxation_time_1e18_per_ohm_m_s": {"900 K": 0.002}, "undoped_conductivity_over_relaxation_time_by_axis_1e18_per_ohm_m_s": {"a": {"900 K": 0.0029}, "c": {"900 K": 0.00014}}, "undoped_carriers_of_each_sign_per_cm3": {"900 K": 3.2e+16}, "fermi_level_below_the_valence_band_top_eV": {"300 K": [-0.13, -0.07, -0.01, 0.09], "600 K": [-0.32, -0.2, -0.08, 0.08], "900 K": [-0.53, -0.35, -0.16, 0.04]}, "conductivity_mass_in_electron_masses": {"300 K": [3.5, 3.5, 3.5, 3.5], "600 K": [3.7, 3.8, 3.8, 4.1], "900 K": [4.4, 4.4, 4.4, 4.9]}, "seebeck_mass_in_electron_masses": {"300 K": [3.6, 3.6, 3.6, 3.0], "600 K": [2.9, 2.9, 2.9, 2.3], "900 K": [2.4, 2.4, 2.3, 2.0]}, "highest_power_factor_over_relaxation_time_1e10_W_per_m_K2_s": {"300 K": 7.9, "600 K": 12, "900 K": 13}, "doping_at_that_power_factor_per_cm3": {"300 K": 4e+20, "600 K": 5e+20, "900 K": 6e+20}, "seebeck_coefficient_at_that_power_factor_microvolt_per_K": {"300 K": 157, "600 K": 184, "900 K": 191}, "gap_of_these_bands_eV": 1.43}, "ground_state": {"method": "r²SCAN", "program": "dft", "energy_above_hull_meV_per_atom": 0, "magnetic_order": "none"}, "notes_on_the_results": {"notes": ["The undoped crystal's own electrons and holes change the coefficient by 10 μV/K or more up to 10¹⁸ per cm³ at 900 K, and the second set's often at heavier doping and lower temperature too. Those values hang on the gap, and on giving electrons and holes the same relaxation time. r²SCAN usually makes a gap too narrow. HSE06 gives these bands a gap of 2.66 eV.", "The bands have a gap of 1.43 eV, against a gap of 1.48 eV without spin–orbit coupling.", "Within 0.3 eV of their top, the valence bands have maxima at A (one valley) and at Z (one valley, 0.26 eV lower). Valleys with a barrier of under 15 meV between them count as one.", "The undoped values hang on the gap, and the coefficient above all on the assumption that electrons and holes have the same relaxation time. At 900 K they hold only for a perfect crystal, since a real one's defects can outnumber so few carriers. At 300 and 600 K the gap is too wide for the sums to give them.", "The values without an axis are for grains of all orientations side by side. It can conduct under 5% as well along c as it does at best, so the coefficient there is of little use, and a few carriers of the other sign can set it.", "The remaining notes are on the crystal's structure and ground state.", "The crystal's relaxation began in space group P-1 with 20 atoms in the primitive cell, and ended within 0.03 Å of the higher symmetry of space group P4/m."]}, "run_times": {"this_property": ["r²SCAN+SOC single point with band energies, 4 runs (20 atoms, 36 k-points): from 34 s (bands at 76 k-points) to 82 s (bands at 213 k-points) on 16 vCPUs (AMD EPYC), summing to 3.6 min.", "BoltzTraP2, band interpolation and Boltzmann transport (20 atoms, 12 bands, 520 irreducible k-points): 6 s on 4 vCPUs (Intel Xeon).", "BoltzTraP2, band interpolation and search for valleys (20 atoms, 12 bands, 520 irreducible k-points): 4 s on 4 vCPUs (Intel Xeon).", "Together these used 58 vCPU-minutes."]}}